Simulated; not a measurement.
{"formula": "YPO4", "space_group": "I4_1/amd", "property": "orbital make-up of the electronic states", "method": {"name": "r²SCAN, with Löwdin's projections of the states", "program": "our DFT code", "known_error": "In our tests on 61 crystals, our DFT code and VASP agreed within 0.05 eV on a centre and 1 point on a share nine times in ten, but another choice of orbitals often changes a share by 10 to 60% of itself, and typically moves a centre by 0.1 eV, or by 0.3 for an early metal's d and 0.7 for a metal's p."}, "notes": ["Our DFT code projects the states on free atoms' orbitals, made orthogonal by Löwdin's method, and our own script averages over energy, so counts and shares are approximate.", "A shell's centre is the mean energy of the middle 80% of its filled states, over all its element's atoms, and its marks are the means around their 10% and 90% points. Its count includes its share of the bonds, so a formally empty shell has one too.", "What a shell has below the lowest energy that is counted, as in the 2s bands of N, O and F, is left out, so its count can be short.", "Energies are from the valence-band top, and states are counted down to −12 eV. A shell may have gaps between its marks, so its centre is a mean and needn't be a level. Weight in a distant band can pull a mark far out, and the centre too.", "The shares of the highest filled and the lowest empty state are means over any states that are degenerate with them. Those within 0.3 eV can differ, since a flatter band nearby can outweigh that state.", "The rest of the states lies in shells that aren't named, such as most elements' outer s, or in no orbital, as between the atoms. Most metals' empty p shells aren't projected on, so their neighbours' counts and shares take in part of that weight.", "The d shell of Y is wide enough to take in part of the neighbours' states, so its weight in the filled states can be too high.", "The remaining notes are on the crystal's structure and ground state.", "The gap in r²SCAN is typically 20 to 30% too narrow, by our tests."], "caution": "The crystal's structure or ground state is in some doubt; see the notes after the results.", "values": {"filled_shells": {"Y 4d": {"electrons_per_atom": 1.1, "centre_eV": -3.34, "lower_mark_eV": -6.2, "upper_mark_eV": -1.0}, "P 3p": {"electrons_per_atom": 1.0, "centre_eV": -5.04, "lower_mark_eV": -5.6, "upper_mark_eV": -3.2}, "O 2p": {"electrons_per_atom": 5.0, "centre_eV": -2.6, "lower_mark_eV": -5.8, "upper_mark_eV": -0.5}}, "shares_within_0.3_eV_of_the_valence_band_top_percent": {"O 2p": 98, "Y 4d": 1, "the rest": 1}, "shares_within_0.3_eV_of_the_conduction_band_bottom_percent": {"Y 4d": 80, "O 2p": 7, "P 3p": 7, "the rest": 6}, "shares_of_the_highest_filled_state_percent": {"O 2p": 99, "the rest": 1}, "shares_of_the_lowest_empty_state_percent": {"Y 4d": 76, "P 3p": 11, "O 2p": 6, "the rest": 8}}, "structure": {"origin_choice": 2, "cell": {"a": 6.904, "c": 6.025}, "sites": [["Y", "4a", 0, 0.75, 0.125], ["P", "4b", 0, 0.25, 0.375], ["O", "16h", 0, 0.0754, 0.2157]], "relaxed_in": "r²SCAN", "starting_structure": "a measured one from the Crystallography Open Database"}, "ground_state": {"method": "r²SCAN", "program": "our DFT code", "energy_above_hull_meV_per_atom": 0, "magnetic_order": "none"}, "notes_on_the_results": {"notes": ["The remaining notes are on the crystal's structure and ground state.", "Learned potentials relaxed some other structures of this formula and put them higher, and DFT didn't calculate them, so one may still be lower."]}, "run_times": {"this_property": ["Our DFT code, r²SCAN single point with density of states (12 atoms, 6×6×6 k-mesh, 12×12×12 k-mesh for the density of states): 5 s on 16 vCPUs (AMD EPYC)."]}}